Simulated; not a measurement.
{"formula": "MgSe2O7", "space_group": "P-1", "property": "spin–orbit splittings at the band edges", "method": {"name": "r²SCAN with spin–orbit coupling", "program": "dft", "known_error": "In our tests on 11 semiconductors with no atom heavier than tellurium, r²SCAN's split-off energies were typically 5% under the measured ones (in Carrier and Wei, arXiv:cond-mat/0403409), while its gaps are usually too narrow, and its spin splittings have had only one test against measurement (Sakano et al., arXiv:1205.3005)."}, "notes": ["The bands, and so the gap, were made self-consistent with spin–orbit coupling, with no atom moved.", "The crystal has an inversion, which with time reversal keeps every level twofold, so no band's spins are split.", "The remaining notes are on the crystal's structure and ground state.", "The gap in r²SCAN is typically 20 to 30% too narrow, by our tests."], "values": {"r²SCAN_gap_without_the_coupling_eV": 3.96, "r²SCAN_gap_with_the_coupling_eV": 3.96, "valence_top_at": "Γ", "conduction_bottom_at": "Γ", "valence_spin_splitting_meV": 0, "valence_spin_splitting_coefficient_α_eV_Å": 0, "conduction_spin_splitting_meV": 0, "conduction_spin_splitting_coefficient_α_eV_Å": 0}, "structure": {"cell": {"a": 5.083, "b": 7.371, "c": 8.407, "alpha": 92.03, "beta": 93.56, "gamma": 106.75}, "sites": [["Mg", "1a", 0, 0, 0], ["Mg", "1h", 0.5, 0.5, 0.5], ["Se", "2i", 0.0346, 0.6481, 0.2687], ["Se", "2i", 0.3753, 0.7555, 0.8112], ["O", "2i", 0.1179, 0.8316, 0.1636], ["O", "2i", 0.1318, 0.3302, 0.5775], ["O", "2i", 0.1567, 0.876, 0.8171], ["O", "2i", 0.2, 0.5211, 0.8691], ["O", "2i", 0.2925, 0.5649, 0.3031], ["O", "2i", 0.3801, 0.193, 0.0484], ["O", "2i", 0.4604, 0.7313, 0.6313]], "relaxed_in": "r²SCAN", "starting_structure": "a guess, made by putting other elements into another crystal's structure, and relaxing or resizing it with learned potentials"}, "ground_state": {"method": "r²SCAN", "program": "dft", "energy_above_hull_meV_per_atom": 17, "magnetic_order": "none"}, "notes_on_the_results": {"notes": ["Without the coupling, neither edge is a threefold level that lies clear of the other bands, so no split-off energy is given."]}, "run_times": {"this_property": ["r²SCAN+SOC single point with band energies (20 atoms, 36 k-points, with a search for the band edges over many further k-points): 24 s on 16 vCPUs (AMD EPYC)."]}}